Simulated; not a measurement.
{"formula": "ZrRhPt", "space_group": "P6_3/mmc", "property": "electric field gradients and quadrupole couplings", "method": {"name": "r²SCAN", "program": "dft", "known_error": "These runs use's own PAW data, which differ from the ground state's."}, "notes": ["The gradients are for atoms at rest. Vzz is the tensor's principal value of largest size. A coupling is the size of eQVzz/h, for the isotope's tabulated quadrupole moment Q (Stone, IAEA, INDC(NDS)-0833, 2021).", "Spin–orbit coupling is left out, which can move the gradients at and beside Pt. In our tests it moved some heavy elements' by next to nothing, and Bi's in Bi₂Se₃ by over half.", "We haven't compared a gradient at Pt with measurement, so the known error doesn't cover it."], "caution": "Some of these results are doubtful; see the notes after them.", "values": {"sites": {"Zr": {"Vzz_1e21_V_per_m2": 4.98, "asymmetry": 0.0, "isotope": "91Zr", "quadrupole_coupling_size_MHz": 21.2, "highest_NQR_line_MHz": 6.36}, "Rh": {"Vzz_1e21_V_per_m2": 9.19, "asymmetry": 0.0}, "Pt": {"Vzz_1e21_V_per_m2": -13.5, "asymmetry": 0.0, "Vzz_axis": "along c (towards a neighbouring Pt)"}}}, "structure": {"cell": {"a": 4.549, "c": 5.529}, "sites": [["Zr", "2c", "1/3", "2/3", 0.25], ["Rh", "2d", "1/3", "2/3", 0.75], ["Pt", "2a", 0, 0, 0]], "relaxed_in": "r²SCAN", "starting_structure": "a calculated one from the Alexandria database"}, "ground_state": {"method": "r²SCAN", "program": "dft", "energy_above_hull_meV_per_atom": 54, "magnetic_order": "none"}, "notes_on_the_results": {"notes": ["By Löwdin's projections in the DFT code, Pt's d orbitals hold 8.96 electrons, and dxy + dx²−y² − (dxz + dyz)/2 − dz² is −0.01, with z along the axis of Vzz. These counts move charge from anions to cations, so they compare only between sites with like neighbours, and to about 0.03 electron. A positive imbalance makes Vzz more positive, but uneven p orbitals, which aren't counted, often outweigh it.", "The gradient at Pt is what is left of large parts that cancel.", "At Zr and Rh, a coarser mesh of k-points may change the gradient by up to a quarter, or by 0.04 × 10²¹ V/m² where it is small."]}, "run_times": {"this_property": ["r²SCAN single point with electric field gradients (6 atoms, 4,860 k-points): 89 s on 4 vCPUs (Intel Xeon).", "r²SCAN single point with electric field gradients on a coarser k-mesh as a check (6 atoms, 2,352 k-points): 50 s on 4 vCPUs (Intel Xeon).", "r²SCAN single point (6 atoms, 1,089 k-points): 14 s on 4 vCPUs (AMD EPYC).", "Together these used 10 vCPU-minutes."]}}